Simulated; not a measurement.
{"formula": "CsRbAu4P2", "space_group": "I-4m2", "property": "Mössbauer parameters", "of": {"nucleus": "197Au"}, "method": {"name": "r²SCAN+rVV10", "program": "dft", "known_error": "Those of linear gold(I) were 11 to 38% too small, and those of square-planar gold(III) up to 1.9 mm/s off, most of all where the measured one is near zero."}, "notes": ["Spin–orbit coupling is left out, which can move the gradients at and beside Au. In our tests it moved some heavy elements' by next to nothing, and Bi's in Bi₂Se₃ by over half.", "The line was fitted to shifts from −1.47 to +2.45 mm/s, so one outside that range may be further off.", "The remaining notes are on the crystal's structure and ground state.", "The gap in r²SCAN+rVV10 is typically 20 to 30% too narrow, by our tests.", "With spin–orbit coupling a gap in r²SCAN+rVV10 is usually too narrow, so it needn't be nearer the real one than the gap without."], "structure": {"cell": {"a": 5.925, "c": 14.412}, "sites": [["Cs", "2a", 0, 0, 0], ["Rb", "2c", 0, 0.5, 0.25], ["Au", "8i", 0.2485, 0, 0.3741], ["P", "2b", 0, 0, 0.5], ["P", "2d", 0, 0.5, 0.75]], "relaxed_in": "r²SCAN+rVV10", "starting_structure": "a calculated one from the Open Quantum Materials Database"}, "values": {"sites": {"Au": {"isomer_shift_mm_per_s": null, "quadrupole_splitting_mm_per_s": -6.53, "Vzz_1e21_V_per_m2": -59.3, "asymmetry": 0.48, "Vzz_axis": "towards a neighbouring P"}}}, "ground_state": {"method": "r²SCAN+rVV10", "program": "dft", "energy_above_hull_meV_per_atom": 25, "magnetic_order": "none"}, "notes_on_the_results": {"notes": ["The parameters are for atoms at rest. Velocities are for the γ ray of 77.3 keV. The splitting has the sign of eQVzz, for the ground level's tabulated quadrupole moment Q of +547 mb (Stone, IAEA, INDC(NDS)-0833, 2021).", "At Au the isomer shift comes out as +4.14 mm/s.", "By Löwdin's projections in the DFT code, Au's d orbitals hold 9.67 electrons, and dxy + dx²−y² − (dxz + dyz)/2 − dz² is +0.21, with z along the axis of Vzz. These counts move charge from anions to cations, so they compare only between sites with like neighbours, and to about 0.03 electron. A positive imbalance makes Vzz more positive, but uneven p orbitals, which aren't counted, often outweigh it.", "The isomer shift is against a source in Pt, from the density at the nucleus by a straight line that is fitted to the measured shifts of 12 sites. It misses those by nearly a fifth of their range, so the shift isn't given as a value.", "The remaining notes are on the crystal's structure and ground state.", "The crystal's relaxation began in space group I-4 with 8 atoms in the primitive cell, and ended within 0.03 Å of the higher symmetry of space group I-4m2."]}, "run_times": {"this_property": ["r²SCAN+rVV10 single point with electric field gradients (8 atoms, 147 k-points): 28 s on 4 vCPUs (Intel Xeon).", "r²SCAN+rVV10 single point (8 atoms, 147 k-points): 18 s on 4 vCPUs (AMD EPYC).", "Together these used 3.1 vCPU-minutes."]}}